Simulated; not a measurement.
{"formula": "SrRuN3", "space_group": "P2/m", "property": "phonon spectrum", "method": {"name": "harmonic phonons by finite displacements in r²SCAN", "program": "The DFT code for the forces and phonopy 4.13 for the interpolation, with our own scripts for the force constants and sums", "known_error": "In our tests on crystals that r²SCAN makes metals without moments, the entropy at 298 K was typically 2% from the measured one and at worst 13% too low (13 crystals), the highest optical frequency at Γ, without any longitudinal shift, typically 4% and at worst 14% (14), and the zone's boundary wasn't tested."}, "notes": ["The force constants are from frozen waves at 8 distinct wavevectors, on a superlattice that is at least 7 Å across. The softest waves were calculated again with more k-points.", "The electrons are smeared by 0.15 eV, which weakens any anomaly that comes from the Fermi surface.", "On a superlattice under 10 Å across the displacements may be off by 5% or more, since it has few of the long waves on which they rest.", "The sums over the modes are given whether or not the crystal survives to each temperature, and leave out anharmonicity, thermal expansion and the electrons' part.", "The k-points can move a metal's low modes far: in our tests a denser mesh raised one by half in one metal, and made a large imaginary one real in another.", "An instability that the Fermi surface causes between the calculated wavevectors could be missed, as could a weak one to a uniform strain.", "The Debye temperature is that of a Debye spectrum with the same mean frequency, and can lie far from the usual one, which rests on the sound waves.", "Wavevectors q are in the reciprocal axes of the conventional cell."], "caution": "Some of these results are doubtful; see the notes after them.", "values": {"has_imaginary_modes": false, "highest_frequency_cm-1": 1644, "optical_frequencies_at_gamma_cm-1": [101, 119, 128, 130, 133, 147, 160, 177, 180, 186, 237, 250, 268, 304, 343, 360, 368, 447, 482, 512, 531, 567, 573, 747, 834, 1536, 1644], "frequencies_at_zone_boundary_cm-1": {"q = (0, 0, 1/2)": [22, 51, 93, 102, 111, 123, 127, 128, 142, 157, 179, 181, 213, 225, 238, 273, 289, 345, 357, 414, 449, 482, 497, 532, 562, 593, 749, 854, 1562, 1634], "q = (1/2, 1/2, 1/2)": [27, 62, 94, 101, 105, 121, 134, 153, 154, 161, 195, 209, 214, 237, 252, 291, 304, 326, 346, 386, 458, 462, 501, 520, 560, 581, 738, 813, 1545, 1569], "q = (1/2, 1/2, 0)": [56, 60, 111, 113, 126, 135, 140, 146, 148, 160, 196, 207, 211, 224, 245, 282, 296, 307, 373, 383, 428, 484, 509, 516, 561, 568, 744, 842, 1544, 1555], "q = (1/2, 0, 0)": [64, 78, 85, 93, 113, 124, 132, 139, 155, 172, 177, 193, 196, 213, 249, 272, 284, 301, 377, 390, 436, 499, 509, 523, 562, 569, 748, 843, 1571, 1593], "q = (0, 1/2, 1/2)": [77, 78, 110, 118, 118, 123, 126, 141, 148, 169, 171, 188, 227, 230, 269, 276, 299, 334, 356, 395, 440, 478, 503, 530, 560, 592, 752, 857, 1543, 1593], "q = (1/2, 0, 1/2)": [77, 92, 96, 102, 106, 106, 117, 126, 144, 148, 173, 189, 199, 227, 253, 273, 297, 343, 359, 395, 458, 463, 503, 518, 562, 582, 739, 812, 1567, 1610], "q = (0, 1/2, 0)": [78, 79, 91, 106, 112, 117, 126, 127, 140, 159, 179, 193, 202, 234, 261, 276, 304, 337, 354, 357, 443, 475, 515, 530, 565, 572, 744, 835, 1514, 1601]}, "dispersion_cm-1": {"(ζ, 0, 0)": {"ζ = 0": [0, 0, 0, 101, 119, 128, 130, 133, 147, 160, 177, 180, 186, 237, 250, 268, 304, 343, 360, 368, 447, 482, 512, 531, 567, 573, 747, 834, 1536, 1644], "ζ = 1/4*": [32, 39, 85, 97, 119, 125, 127, 143, 145, 157, 176, 192, 193, 222, 253, 254, 315, 338, 343, 386, 440, 492, 510, 527, 564, 571, 748, 838, 1546, 1625], "ζ = 1/2": [64, 78, 85, 93, 113, 124, 132, 139, 155, 172, 177, 193, 196, 213, 249, 272, 284, 301, 377, 390, 436, 499, 509, 523, 562, 569, 748, 843, 1571, 1593]}, "(0, ζ, 0)": {"ζ = 0": [0, 0, 0, 101, 119, 128, 130, 133, 147, 160, 177, 180, 186, 237, 250, 268, 304, 343, 360, 368, 447, 482, 512, 531, 567, 573, 747, 834, 1536, 1644], "ζ = 1/4*": [42, 59, 73, 112, 120, 121, 127, 131, 146, 151, 179, 188, 194, 234, 262, 266, 304, 340, 358, 363, 444, 478, 514, 531, 566, 572, 746, 835, 1525, 1622], "ζ = 1/2": [78, 79, 91, 106, 112, 117, 126, 127, 140, 159, 179, 193, 202, 234, 261, 276, 304, 337, 354, 357, 443, 475, 515, 530, 565, 572, 744, 835, 1514, 1601]}, "(0, 0, ζ)": {"ζ = 0": [0, 0, 0, 101, 119, 128, 130, 133, 147, 160, 177, 180, 186, 237, 250, 268, 304, 343, 360, 368, 447, 482, 512, 531, 567, 573, 747, 834, 1536, 1644], "ζ = 1/4*": [21, 34, 78, 94, 113, 125, 127, 138, 141, 158, 176, 182, 209, 215, 244, 270, 297, 352, 355, 394, 448, 482, 505, 531, 561, 586, 749, 844, 1548, 1639], "ζ = 1/2": [22, 51, 93, 102, 111, 123, 127, 128, 142, 157, 179, 181, 213, 225, 238, 273, 289, 345, 357, 414, 449, 482, 497, 532, 562, 593, 749, 854, 1562, 1634]}}, "density_of_states": {"bin_width_cm-1": 100, "percent_of_modes": [10, 30, 15, 11, 7, 13, 0, 3, 3, 0, 0, 0, 0, 0, 0, 5, 2]}, "mean_frequency_cm-1": 389, "mean_frequency_by_element_cm-1": {"Sr": 125, "Ru": 195, "N": 541}, "debye_temperature_of_the_mean_frequency_K": 746, "widest_gap_cm-1": 657, "branch_groups": [{"branches": 20, "range_cm-1": [0, 414], "kinetic_energy_percent": {"N": 43, "Sr": 30, "Ru": 27}}, {"branches": 4, "range_cm-1": [428, 538], "kinetic_energy_percent": {"N": 93}}, {"branches": 2, "range_cm-1": [554, 593], "kinetic_energy_percent": {"N": 93}}, {"branches": 1, "range_cm-1": [738, 752], "kinetic_energy_percent": {"N": 96}}, {"branches": 1, "range_cm-1": [812, 857], "kinetic_energy_percent": {"N": 96}}, {"branches": 2, "range_cm-1": [1514, 1644], "kinetic_energy_percent": {"N": 100}}], "zero_point_energy_meV_per_atom": 72.3, "vibrational_free_energy_meV_per_atom": {"50 K": 72, "100 K": 70, "200 K": 58, "298 K": 38, "600 K": -57, "1000 K": -238}, "vibrational_entropy_J_per_K_mol_atoms": {"50 K": 2.0, "100 K": 6.7, "200 K": 15.6, "298 K": 22.6, "600 K": 37.2, "1000 K": 49.1}, "isochoric_heat_capacity_J_per_K_mol_atoms": {"50 K": 4.2, "100 K": 9.7, "200 K": 15.9, "298 K": 18.9, "600 K": 22.5, "1000 K": 23.9}, "isochoric_specific_heat_at_298_K_J_per_g_K": 0.41, "mean_on_site_force_constant_N_per_m": {"Sr": 91, "Ru": 337, "N": 380}, "rms_displacement_along_one_axis_at_298_K_Å": null, "rms_displacement_along_one_axis_at_0_K_Å": null, "rms_displacement_by_axis_at_298_K_Å": null}, "structure": {"cell": {"a": 5.62, "b": 3.772, "c": 7.297, "beta": 109.15}, "sites": [["Sr", "2m", 0.1726, 0, 0.8025], ["Ru", "2n", 0.3186, 0.5, 0.1841], ["N", "1b", 0, 0.5, 0], ["N", "1e", 0.5, 0.5, 0], ["N", "2n", 0.2495, 0.5, 0.4156], ["N", "2n", 0.3002, 0.5, 0.5891]], "relaxed_in": "r²SCAN", "starting_structure": "a calculated one from the Alexandria database"}, "ground_state": {"method": "r²SCAN", "program": "dft", "energy_above_hull_meV_per_atom": 60, "magnetic_order": "none"}, "notes_on_the_results": {"notes": ["The zone's boundary is listed only where a wave doubles the cell. The softest mode there has 45% of its kinetic energy on Sr, 41% on Ru and 14% on N, and moves the atoms mostly along b. N moves furthest.", "Every element moves unusually far, at least in one direction, so the interpolation may have made a sound branch too soft. So the displacements are unsettled and may be far off, and the sums at 50 to 200 K are less sure than the rest.", "The dispersion's lines are in the reciprocal axes of the conventional cell, and run from Γ up to the wave that doubles the primitive cell. A point with * is interpolated, which is least sure for the lowest branches, and can make a real mode imaginary. On a superlattice under 10 Å across, a low mode with * can be off by half or more, as one was in our test of HfVGe. Here the interpolation may well make the lowest modes too soft."]}, "run_times": {"this_property": ["r²SCAN single point (10 atoms, 384 k-points): 46 s on 4 vCPUs (Intel Xeon).", "r²SCAN single point, 118 runs: from 16 s (10 atoms, 384 k-points) to 2.4 min (20 atoms, 480 k-points) on 16 vCPUs (Intel Xeon), summing to 95 min.", "phonopy, phonon spectrum and thermal properties from given force constants (10 atoms): 1 s on 4 vCPUs (AMD EPYC).", "phonopy, phonon density of states from given force constants (10 atoms): 1 s on 4 vCPUs (AMD EPYC).", "phonopy, phonon dispersion from given force constants (10 atoms): 2 s on 4 vCPUs (AMD EPYC).", "Together these used 25 vCPU-hours."]}}